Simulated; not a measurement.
{"formula": "YbIF", "space_group": "P-62m", "property": "Bader charges", "method": {"name": "r²SCAN+rVV10, with Bader's analysis of the density", "program": "our DFT code", "known_error": "In our tests on over 100 crystals, our DFT code's and VASP's mean charges of an element differed by 0.01 e in the median, and by about 0.3 e at most, in perchlorates, where our DFT code's match a calculation with all the electrons."}, "notes": ["A Bader charge is not an oxidation state: in a salt it's usually smaller, and in an alloy it also counts how the atoms share the space.", "Our own script averages the atoms' charges, and gives any maximum of the density on a bond between two like atoms of a non-metal or metalloid to those atoms.", "The values leave out spin–orbit coupling.", "The remaining notes are on the crystal's structure and ground state.", "r²SCAN binds trivalent Yb too weakly, by about 0.6 eV for each Yb atom beyond its usual error, and divalent YbCl₂ by 0.4, in our tests against measurement.", "r²SCAN puts ytterbium's filled 4f states too high, so the real gap may be much wider than r²SCAN's.", "With spin–orbit coupling a gap in r²SCAN+rVV10 is usually too narrow, so it needn't be nearer the real one than the gap without."], "caution": "The crystal's structure or ground state is in some doubt; see the notes after the results.", "values": {"mean_charges_e": {"Yb": 1.59, "I": -0.76, "F": -0.84}, "mean_basin_volumes_Å3": {"Yb": 19.8, "I": 54.9, "F": 18.6}}, "structure": {"cell": {"a": 9.027, "c": 4.156}, "sites": [["Yb", "3f", 0.2763, 0, 0], ["I", "3f", 0.6105, 0, 0], ["F", "3g", 0.2068, 0, 0.5]], "relaxed_in": "r²SCAN+rVV10", "starting_structure": "a calculated one from the Open Quantum Materials Database"}, "ground_state": {"method": "r²SCAN+rVV10", "program": "our DFT code", "energy_above_hull_meV_per_atom": 319, "magnetic_order": "none"}, "notes_on_the_results": {"notes": ["The basins leave out 4% of the cell, where the density is under 0.001 electrons per bohr³.", "The remaining notes are on the crystal's structure and ground state.", "The crystal's relaxation began in space group Amm2 with 9 atoms in the primitive cell, and ended within 0.03 Å of the higher symmetry of space group P-62m.", "The crystal lies 319 meV per atom above another structure of this formula, one built by analogy with a form of SrIF, in space group P4/nmm.", "Spin–orbit coupling takes the ground state's density of states at the Fermi level from 0.00 to 1.86 per eV per atom."]}, "run_times": {"this_property": ["Our DFT code, r²SCAN+rVV10 single point with Bader charges (9 atoms, 128 k-points): 1.8 min on 4 vCPUs (Intel Xeon)."]}}